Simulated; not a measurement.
{"formula": "CsSeH", "space_group": "P2_1/m", "property": "spin–orbit splittings at the band edges", "method": {"name": "r²SCAN with spin–orbit coupling", "program": "dft", "known_error": "In our tests on 11 semiconductors with no atom heavier than tellurium, r²SCAN's split-off energies were typically 5% under the measured ones (in Carrier and Wei, arXiv:cond-mat/0403409), while its gaps are usually too narrow, and its spin splittings have had only one test against measurement (Sakano et al., arXiv:1205.3005)."}, "notes": ["The bands, and so the gap, were made self-consistent with spin–orbit coupling, with no atom moved.", "The crystal has an inversion, which with time reversal keeps every level twofold, so no band's spins are split.", "Coordinates of k are in the reciprocal axes of the conventional cell.", "The remaining notes are on the crystal's structure and ground state.", "The gap in r²SCAN+rVV10 is typically 20 to 30% too narrow, by our tests."], "caution": "The crystal's structure or ground state is in some doubt; see the notes after the results.", "values": {"r²SCAN_gap_without_the_coupling_eV": 2.79, "r²SCAN_gap_with_the_coupling_eV": 2.77, "valence_top_at": "zone-boundary point k = (0.5, 0.5, −0.5)", "conduction_bottom_at": "Γ", "valence_spin_splitting_meV": 0, "valence_spin_splitting_coefficient_α_eV_Å": 0, "conduction_spin_splitting_meV": 0, "conduction_spin_splitting_coefficient_α_eV_Å": 0}, "structure": {"cell": {"a": 4.028, "b": 6.455, "c": 6.532, "beta": 90.85}, "sites": [["Cs", "2e", 0.4915, 0.25, 0.258], ["H", "2e", 0.6615, 0.25, 0.7914], ["Se", "2e", 0.0193, 0.25, 0.7489]], "relaxed_in": "r²SCAN+rVV10", "starting_structure": "a calculated one from the Alexandria database"}, "ground_state": {"method": "r²SCAN+rVV10", "program": "dft", "energy_above_hull_meV_per_atom": 23, "magnetic_order": "none"}, "notes_on_the_results": {"notes": ["Without the coupling, neither edge is a threefold level that lies clear of the other bands, so no split-off energy is given.", "The remaining notes are on the crystal's structure and ground state.", "The crystal's relaxation moved far from the starting structure.", "The crystal lies 23 meV per atom above another structure of this formula, one built by analogy with a form of CsHS, in space group I4/m."]}, "run_times": {"this_property": ["r²SCAN single point, 2 runs (6 atoms): 3 s (54 k-points) and 12 s (224 k-points) on 4 vCPUs.", "r²SCAN single point with band energies, 2 runs (6 atoms, 54 k-points): 7 s (bands at 25 k-points) and 15 s (bands at 130 k-points) on 4 vCPUs (Intel Xeon).", "r²SCAN+SOC single point with band energies (6 atoms, 54 k-points, with a search for the band edges over many further k-points): 9 s on 16 vCPUs (Intel Xeon).", "Together these used 4.9 vCPU-minutes."]}}